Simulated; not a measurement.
{"material": "monolayer h-BN on IrTe₂", "family": "monolayer boron nitride on conductors", "design": {"channel": "h-BN", "contact": "IrTe2", "face": null}, "system": "monolayer h-BN on IrTe₂", "channel": "h-BN", "contact": "IrTe₂", "contact_structure": "1T", "contact_face": "(0001)", "method": "One unstrained sheet on a slab of the contact, relaxed in r²SCAN+rVV10 by our DFT code, with 0.1 eV of Gaussian smearing, from a structure that the learned potential PET-MAD had chosen and relaxed. The Fermi level and the electrostatic potential are from r²SCAN+rVV10 single points in our DFT code. The work of separation is from r²SCAN+rVV10 single points on the whole and its two parts, in our DFT code. The free sheet's HSE06 band edges, from our DFT code, with corrections for spin–orbit coupling and the k-mesh from r²SCAN+rVV10 in VASP 6.6.1 (our patched build), are placed by the electrostatic potential at the sheet's innermost atoms. The values are the cells' weighted mean. The contact's top face has distorted and its underside hasn't, so the change in the vacuum level is counted from that top face, with the sheet removed and the contact's atoms left in place. That face's work function is from a single point on each bare slab, in r²SCAN+rVV10 in our DFT code, and wasn't checked against experiment.", "check_against_measurements": {"summary": "Against published spectra on nine clean conductors (graphite, and faces of Cu, Ni, Pt, Ir, Rh and Ru, such as those of Fernandez et al.), the hole barriers were all too low, by 0.49 eV on average. The change from one contact to another was 0.40 eV off (root mean square), against 0.93 for predicting no change, or 0.39 against 0.52 without Ni. Rh counts at the upper of its two bands, and Ru at an upper band that was read by eye from a figure of Brugger et al. (2008). With the value that they state, the change is 1.14 eV off, against 1.44. A tenth measured contact gave no result. The other properties, the metallic compounds and the layered conductors but graphite weren't compared. These figures are from single relaxations, with no second start close to the contact.", "properties": {"hole barrier": {"bar": "missed, with an error in a change of 1.14 eV if Ru counts at its source's own value, against a bar of 0.40 and 1.44 for predicting no change, though the least resolved change rests on the 0.40 eV that its upper band gives", "least_change_taken_as_resolved": "0.4 eV"}}}, "known_limit": "A grown sheet's large moiré, with its tightly and loosely bound regions, isn't represented. Free h-BN's calculated conduction edge lies at Γ and near the vacuum level, so it is probably a diffuse state outside the sheet, which a contact would move. It was shifted rigidly all the same. The barrier to the sheet's own band at K is about 0.5 eV higher. The relaxation finds one minimum, from a learned potential's choice, though the sheet may have both a close one and a distant one.", "limits": "This is an ideal, clean and static contact to an undoped sheet, unlike a metal that is evaporated straight onto one. The free sheet's edges are moved rigidly, which leaves out the contact's screening of the gap and the mixing of their states. Barriers read from transistors can be far lower. Only pure Fe, Co and Ni have spin, and no charge density wave is looked for, though a contact's free top layer can relax into one. The sheet can shift one thin slab's work function by up to about 0.3 eV.", "definitions": "The electron barrier is the sheet's conduction edge less the Fermi level, and the hole barrier the Fermi level less its valence edge. The spacing is between the two facing planes of atoms. The work of separation parts the two without letting either relax.", "free_sheet": {"structure": "honeycomb", "lattice_A": [2.499, 2.499], "ionisation_energy_eV": 6.576, "electron_affinity_eV": 0.955}, "values": {"electron_barrier_eV": 3.712, "hole_barrier_eV": 1.908, "work_function_of_slab_underside_eV": 5.118, "work_function_of_bare_top_face_eV": 4.937, "vacuum_level_change_on_adding_sheet_eV": -0.216, "rigid_work_of_separation_J_per_m2": 0.25, "spacing_between_outer_planes_A": 3.626}, "cells": [{"contact_thickness": "2 layers", "contact_strains": [0.0397, -0.0335], "area_A2": 135.25, "weight": 1, "values": {"electron_barrier_eV": 3.712, "hole_barrier_eV": 1.908, "work_function_of_slab_underside_eV": 5.118, "work_function_of_bare_top_face_eV": 4.937, "vacuum_level_change_on_adding_sheet_eV": -0.216, "rigid_work_of_separation_J_per_m2": 0.25, "spacing_between_outer_planes_A": 3.626}, "largest_force_eV_per_A": 0.035, "structure_from_learned_potential": {"cell_A": [[-1.25, 6.494, 0.0], [-19.995, -4.329, 0.0], [0.0, 0.0, 25.722]], "symbols": ["B", "N", "B", "N", "B", "N", "B", "N", "B", "N", "B", "N", "B", "N", "B", "N", "B", "N", "B", "N", "B", "N", "B", "N", "B", "N", "B", "N", "B", "N", "B", "N", "B", "N", "B", "N", "B", "N", "B", "N", "B", "N", "B", "N", "B", "N", "B", "N", "B", "N", "Te", "Te", "Te", "Te", "Te", "Te", "Te", "Te", "Te", "Te", "Ir", "Ir", "Ir", "Ir", "Ir", "Ir", "Ir", "Ir", "Ir", "Ir", "Te", "Te", "Te", "Te", "Te", "Te", "Te", "Te", "Te", "Te", "Te", "Te", "Te", "Te", "Te", "Te", "Te", "Te", "Te", "Te", "Ir", "Ir", "Ir", "Ir", "Ir", "Ir", "Ir", "Ir", "Ir", "Ir", "Te", "Te", "Te", "Te", "Te", "Te", "Te", "Te", "Te", "Te"], "positions_A": [[-27.633, -1.816, 18.697], [-27.632, -0.373, 18.695], [-28.882, 0.348, 18.693], [-28.882, 1.793, 18.701], [-25.132, -1.816, 18.678], [-25.132, -0.373, 18.657], [-26.382, 0.347, 18.675], [-26.384, 1.791, 18.686], [-27.633, 2.513, 18.703], [-27.632, 3.957, 18.722], [-22.634, -1.816, 18.661], [-22.634, -0.373, 18.675], [-23.883, 0.349, 18.658], [-23.884, 1.793, 18.665], [-25.134, 2.514, 18.666], [-25.133, 3.956, 18.665], [-20.135, -1.817, 18.686], [-20.135, -0.373, 18.695], [-21.386, 0.348, 18.694], [-21.384, 1.791, 18.722], [-22.634, 2.513, 18.683], [-22.633, 3.956, 18.672], [-18.886, 0.349, 18.694], [-18.885, 1.791, 18.69], [-20.134, 2.512, 18.704], [-20.134, 3.956, 18.699], [-16.384, 0.347, 18.694], [-16.384, 1.79, 18.678], [-17.635, 2.511, 18.681], [-17.636, 3.955, 18.694], [-18.884, 4.678, 18.695], [-18.884, 6.122, 18.7], [-13.884, 0.348, 18.681], [-13.885, 1.792, 18.668], [-15.135, 2.512, 18.666], [-15.136, 3.955, 18.666], [-16.386, 4.676, 18.686], [-16.384, 6.118, 18.712], [-11.386, 0.346, 18.666], [-11.387, 1.79, 18.685], [-12.635, 2.513, 18.673], [-12.636, 3.956, 18.684], [-13.887, 4.678, 18.668], [-13.886, 6.12, 18.667], [-8.887, 0.348, 18.677], [-8.887, 1.792, 18.678], [-10.138, 2.512, 18.678], [-10.136, 3.955, 18.692], [-11.385, 4.676, 18.676], [-11.385, 6.119, 18.664], [-2.719, 2.73, 15.135], [0.182, -0.244, 15.252], [-6.786, 1.703, 15.269], [-3.96, -0.902, 15.13], [-10.722, 1.103, 15.152], [-7.828, -1.882, 15.265], [-14.818, 0.148, 15.277], [-11.994, -2.522, 15.126], [-18.79, -0.968, 15.286], [-15.93, -3.589, 15.114], [-4.612, 1.352, 13.805], [-2.936, 5.051, 13.799], [-8.536, 0.225, 13.842], [-6.879, 3.918, 13.836], [-12.628, -0.264, 13.822], [-10.946, 3.426, 13.817], [-16.6, -1.308, 13.865], [-14.906, 2.339, 13.765], [-20.512, -2.453, 13.843], [-18.849, 1.235, 13.831], [-2.399, 0.671, 12.397], [-0.75, 4.194, 12.511], [-6.276, -0.324, 12.518], [-4.694, 3.57, 12.382], [-10.428, -0.96, 12.408], [-8.774, 2.55, 12.52], [-14.31, -1.887, 12.535], [-12.698, 1.954, 12.389], [-18.24, -2.992, 12.533], [-16.669, 0.88, 12.361], [-2.624, 2.814, 9.753], [0.0, 0.0, 9.753], [-6.624, 1.948, 9.753], [-3.999, -0.866, 9.753], [-10.623, 1.082, 9.753], [-7.998, -1.732, 9.753], [-14.622, 0.216, 9.753], [-11.997, -2.598, 9.753], [-18.621, -0.649, 9.753], [-15.996, -3.463, 9.753], [-4.416, 1.299, 8.413], [-3.041, 4.978, 8.413], [-8.415, 0.433, 8.413], [-7.04, 4.113, 8.413], [-12.414, -0.433, 8.413], [-11.039, 3.247, 8.413], [-16.413, -1.299, 8.413], [-15.038, 2.381, 8.413], [-20.412, -2.165, 8.413], [-19.037, 1.515, 8.413], [-2.208, 0.649, 7.0], [-0.833, 4.329, 7.0], [-6.207, -0.216, 7.0], [-4.832, 3.463, 7.0], [-10.206, -1.082, 7.0], [-8.831, 2.598, 7.0], [-14.205, -1.948, 7.0], [-12.83, 1.732, 7.0], [-18.204, -2.814, 7.0], [-16.83, 0.866, 7.0]]}, "structure_after_dft": {"cell_A": [[-1.25, 6.494, 0.0], [-19.995, -4.329, 0.0], [0.0, 0.0, 25.722]], "symbols": ["B", "N", "B", "N", "B", "N", "B", "N", "B", "N", "B", "N", "B", "N", "B", "N", "B", "N", "B", "N", "B", "N", "B", "N", "B", "N", "B", "N", "B", "N", "B", "N", "B", "N", "B", "N", "B", "N", "B", "N", "B", "N", "B", "N", "B", "N", "B", "N", "B", "N", "Te", "Te", "Te", "Te", "Te", "Te", "Te", "Te", "Te", "Te", "Ir", "Ir", "Ir", "Ir", "Ir", "Ir", "Ir", "Ir", "Ir", "Ir", "Te", "Te", "Te", "Te", "Te", "Te", "Te", "Te", "Te", "Te", "Te", "Te", "Te", "Te", "Te", "Te", "Te", "Te", "Te", "Te", "Ir", "Ir", "Ir", "Ir", "Ir", "Ir", "Ir", "Ir", "Ir", "Ir", "Te", "Te", "Te", "Te", "Te", "Te", "Te", "Te", "Te", "Te"], "positions_A": [[-27.64, -1.82, 18.792], [-27.64, -0.377, 18.783], [-28.891, 0.344, 18.781], [-28.89, 1.788, 18.779], [-25.14, -1.82, 18.791], [-25.141, -0.377, 18.772], [-26.39, 0.345, 18.774], [-26.392, 1.788, 18.779], [-27.64, 2.51, 18.793], [-27.64, 3.953, 18.818], [-22.642, -1.819, 18.768], [-22.642, -0.376, 18.78], [-23.891, 0.345, 18.77], [-23.891, 1.788, 18.772], [-25.141, 2.51, 18.772], [-25.142, 3.952, 18.779], [-20.143, -1.82, 18.771], [-20.143, -0.376, 18.778], [-21.393, 0.346, 18.789], [-21.392, 1.788, 18.81], [-22.641, 2.51, 18.784], [-22.642, 3.953, 18.772], [-18.893, 0.345, 18.767], [-18.893, 1.788, 18.757], [-20.143, 2.509, 18.777], [-20.143, 3.952, 18.768], [-16.392, 0.345, 18.768], [-16.393, 1.788, 18.747], [-17.643, 2.51, 18.749], [-17.643, 3.953, 18.765], [-18.892, 4.674, 18.768], [-18.892, 6.118, 18.773], [-13.894, 0.344, 18.755], [-13.893, 1.788, 18.749], [-15.143, 2.51, 18.741], [-15.144, 3.953, 18.742], [-16.393, 4.674, 18.762], [-16.393, 6.116, 18.785], [-11.395, 0.345, 18.759], [-11.395, 1.788, 18.784], [-12.644, 2.51, 18.774], [-12.644, 3.953, 18.791], [-13.894, 4.674, 18.755], [-13.894, 6.117, 18.748], [-8.896, 0.345, 18.768], [-8.895, 1.788, 18.771], [-10.146, 2.509, 18.781], [-10.145, 3.952, 18.792], [-11.396, 4.673, 18.783], [-11.394, 6.117, 18.763], [-2.778, 2.612, 15.124], [0.04, -0.279, 15.106], [-6.839, 1.506, 15.244], [-3.997, -1.061, 15.082], [-10.753, 0.969, 15.096], [-7.824, -2.055, 15.253], [-14.806, 0.17, 15.153], [-12.011, -2.604, 15.108], [-18.84, -0.934, 15.247], [-16.022, -3.549, 15.054], [-4.682, 1.222, 13.767], [-3.03, 4.865, 13.7], [-8.57, -0.004, 13.804], [-6.904, 3.695, 13.807], [-12.613, -0.39, 13.716], [-10.95, 3.345, 13.773], [-16.672, -1.242, 13.77], [-15.005, 2.397, 13.699], [-20.538, -2.397, 13.793], [-18.915, 1.229, 13.749], [-2.397, 0.58, 12.404], [-0.805, 4.198, 12.394], [-6.309, -0.519, 12.473], [-4.747, 3.405, 12.294], [-10.473, -1.1, 12.306], [-8.804, 2.358, 12.471], [-14.394, -1.865, 12.428], [-12.772, 1.883, 12.379], [-18.304, -2.96, 12.465], [-16.722, 0.942, 12.291], [-2.624, 2.814, 9.677], [0.0, 0.0, 9.677], [-6.624, 1.948, 9.677], [-3.999, -0.866, 9.677], [-10.623, 1.082, 9.677], [-7.998, -1.732, 9.677], [-14.622, 0.216, 9.677], [-11.997, -2.598, 9.677], [-18.621, -0.649, 9.677], [-15.996, -3.463, 9.677], [-4.416, 1.299, 8.325], [-3.041, 4.978, 8.325], [-8.415, 0.433, 8.325], [-7.04, 4.113, 8.325], [-12.414, -0.433, 8.325], [-11.039, 3.247, 8.325], [-16.413, -1.299, 8.325], [-15.038, 2.381, 8.325], [-20.412, -2.165, 8.325], [-19.037, 1.515, 8.325], [-2.208, 0.649, 6.931], [-0.833, 4.329, 6.931], [-6.207, -0.216, 6.931], [-4.832, 3.463, 6.931], [-10.206, -1.082, 6.931], [-8.831, 2.598, 6.931], [-14.205, -1.948, 6.931], [-12.83, 1.732, 6.931], [-18.204, -2.814, 6.931], [-16.83, 0.866, 6.931]]}}], "notes_on_the_results": {"notes": ["the contact's top layer has distorted, by up to 0.35 Å, as in a charge density wave that fits this cell or by the sheet's pull, while the slab's bottom was held flat, so the barriers include any change that this makes in the contact"]}, "run_times": ["starting structure from the learned potential PET-MAD (110 atoms): 91 s on 16 vCPUs (AMD EPYC).", "r²SCAN+rVV10 relaxation in our DFT code (110 atoms): 436 s on 60 vCPUs (AMD EPYC).", "r²SCAN+rVV10 single point in our DFT code (110 atoms): 109 s on 60 vCPUs (AMD EPYC).", "r²SCAN+rVV10 single points on the whole and its two parts in our DFT code (110 atoms): 226 s on 60 vCPUs (AMD EPYC).", "single point in r²SCAN+rVV10, in our DFT code (60 atoms): 284 s on 16 vCPUs (Intel Xeon)."]}